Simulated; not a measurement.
{"film": "amorphous In–Ga–Zn oxide (In:Ga:Zn = 5:1:6)", "defect": "one added H", "method": "Plane-wave PAW DFT in VASP 6.6.1, with the potentials In_d, Ga_d_GW, Zn, O and H, at 450 eV, in a periodic amorphous cell of about 72 metal atoms, made self-consistent at the one k-point (¼, ¼, ¼). Each run begins with a rough one in PBEsol, which in a charged cell gives a BRMIX warning, as it starts from neutral atoms. Every run is a single point at a structure that r²SCAN relaxed in our DFT code, in a cell that a learned potential had quenched. A defect's structure is a minimum from a search about one site. It needn't be the lowest there, nor its charge the stable one. The cell has one defect for about 100 O, and a uniform background cancels any charge. Its O are matched to the perfect film's by the least movement, which also names any vacant site, and a distance from the defect is from the nearest of that site and its H. r²SCAN and LAK are meta-GGAs, and HSE06 is a screened hybrid. A shift is a core electron's binding energy, as XPS sees it, less its element's mean in the perfect cell. An initial-state shift has no hole, and is that of the depth of r²SCAN's 1s level, for the metals too. A shift with the hole comes from the cost in total energy of taking an electron from one atom's O 1s, In 3d, Ga 2p or Zn 2p shell and out of the cell, while the valence electrons relax, without spin, and the atoms and the other core electrons are held. That cost less the 1s level's depth is set against its mean over eight O, or two atoms of that metal, drawn at random from the perfect cell, and the difference is added to the initial-state shift. A defect's cell is aligned with the perfect one on the levels of the half of the atoms that lie furthest from the defect. The atoms described are any hydroxyl's O, the nearest metal to any H on metal and, where electrons are trapped, the nearby metal or pair of metals whose spheres gain most s electrons in r²SCAN. Beside an H, those must also match the metals that hold the electrons in our DFT code. If that leaves no O or no metal, the most changed one is added, which is that within 4 Å whose 1s level the defect moves most, up or down. In, Ga and Zn count as bonded to O within 2.65, 2.35 and 2.5 Å, and to H within 2.45, 2.2 and 2.25, and H to O within 1.3.", "film's_making": "The film is modelled by 7 cubic, periodic and stoichiometric cells of 162 atoms, with no surface and no hydrogen of their own. A learned potential cooled each from a melt, at 10 K/ps from 1,900 to 700 K, at no pressure. 1 more of this film's cells was dropped for beginning to crystallise. r²SCAN relaxed the cells to zero pressure, though a cube keeps a shear stress of about 1 GPa, and aged them: it put a vacancy (neutral, and +2) or a proton at each O, or a hydride beside each metal atom, relaxed, undid that and relaxed again, and kept any form that was over 0.04 eV lower with no O–O or metal–metal bond. A wider search can still find lower ones. A sputtered or ALD film isn't made so, and its structure may differ.", "known_errors": "An initial-state shift can have the wrong sign beside a defect: in our first 450 or so defects, r²SCAN's hole added 0.4 to 1.0 eV at a hydroxyl, and took 0.3 to 1.0 eV from a metal with trapped electrons, 0.2 ± 0.1 from a hydride's metal and 0.1 ± 0.2 from an O beside a vacancy. Beside a charged defect that was alone, with no free carriers, the shifts would be roughly 0.2 eV higher for each positive charge and lower for each negative one, which can be 100% of them, and that isn't added. The few drawn atoms leave the zero of the shifts with a hole unsure by about 0.04 eV, or 8% of a shift of 0.5 eV. In five defects' cells, a cutoff of 600 eV or four k-points moved r²SCAN's shifts by at most 0.01 eV, or 2% of their mean size. Between gases, such shifts were within about 5% of those of PySCF with all electrons, though each metal had only two or three gases. No larger cell was tried, and no second code has repeated a film.", "lab_check": "Against hydroxyls' measured O 1s shifts in eight crystalline hydroxides and oxyhydroxides, r²SCAN's were 14% (0.16 eV) off on average, mostly too small, which passes our bar of 25%. LAK's and HSE06's were 12% off. In amorphous InGaZnO₄, ZnGa₂O₄ and ZnAl₂O₄, seven separations of O 1s from a metal's line, less the same in that metal's own oxide, were 92% (0.23 eV) off in r²SCAN, which misses that bar, though the sources themselves scatter by 0.1 to 0.3 eV. The shifts of metal–metal bonds in GaSe and InSe had the right sign and were 33% too small, but are too few for a test. No shift at a vacancy or a hydride was checked.", "series": "XPS shifts: added H atoms in amorphous In–Ga–Zn oxide (In:Ga:Zn = 5:1:6)", "cell": {"name": "cell 2, site 133", "atoms_with_no_defect": "In30 Ga6 Zn36 O90", "side_Å": 12.76, "film's_density_g/cm³": 6.14}, "charge": "−1", "hydrogen_is": "a hydroxyl", "atoms_within_4_Å_of_the_defect_or_described_below,_by_their_numbers_in_this_cell,_xyz_in_Å": "H 162: 0.00 0.00 0.00; O 94: -0.45 -0.78 -0.37; Zn 41: 0.42 -1.01 -2.15; Zn 53: 0.00 -2.36 0.91; In 28: -2.61 0.07 -0.77; O 122: 1.52 2.20 -0.51; O 92: -1.68 2.03 -0.84; Zn 44: 0.06 2.27 -1.78; O 114: 1.71 -1.77 1.52; O 91: -2.52 0.63 1.38; O 78: 0.21 0.76 -3.00; Zn 61: -1.76 2.50 1.11; O 133: -0.06 -0.40 3.27; O 77: -0.10 2.83 1.97; In 5: -2.07 -0.79 2.78; Zn 51: 0.68 1.50 3.16; In 7: 3.14 0.04 1.85; O 100: -1.75 -2.65 1.90; O 115: 2.22 -1.25 -2.81; Ga 34: 1.78 3.20 1.03; O 96: 2.39 1.91 2.26; O 119: 3.85 0.11 -0.29; O 144: -3.21 -2.00 -0.88; O 155: -2.62 -0.26 -2.91", "about_this_form": ["A wider search in r²SCAN has since found a lower form at this site and charge.", "In r²SCAN this form's highest filled level lies over the conduction edge or within 0.3 eV of it, so in a larger cell the band may take its electrons.", "Its H is bonded as at charge +1, and metals nearby trap the two further electrons. Except in Ga-rich films with no In, such forms nearly always lie over their site's form at +1 in HSE06, even with the Fermi level at the conduction edge."], "atoms": [{"line": "O 1s of atom 94", "is": "a hydroxyl's O", "neighbours_(and_how_many_O_each_metal_has)": "Zn at 1.99 Å (4 O), Zn at 2.08 Å (4 O), In at 2.35 Å (6 O); H at 0.971 Å", "from_the_defect_Å": 0.97, "in_the_perfect_film": "Zn at 1.97 Å (4 O), Zn at 2.02 Å (4 O), In at 2.18 Å (5 O), In at 2.33 Å (6 O)", "moved_from_there_Å": 0.32, "initial-state_shift_in_r²SCAN_eV": 1.56, "of_which_the_change_from_the_perfect_film_eV": 0.91, "shift_with_the_hole_eV": {"r²SCAN": 2.41, "LAK": 2.54, "HSE06": 2.45}}, {"line": "In 3d of atom 7", "is": "a metal with a share of the trapped electrons", "neighbours": "O at 2.06, 2.25 and 2.33 Å; nearest metal In at 2.88 Å", "from_the_defect_Å": 3.65, "in_the_perfect_film": "O at 2.08, 2.15, 2.15, 2.18 and 2.22 Å; nearest metal Ga at 3.02 Å", "moved_from_there_Å": 1.96, "s_electrons_gained_in_r²SCAN": 0.27, "initial-state_shift_in_r²SCAN_eV": 0.52, "of_which_the_change_from_the_perfect_film_eV": 0.01, "shift_with_the_hole_eV": {"r²SCAN": -0.37, "LAK": -0.39, "HSE06": -0.46}}], "other_atoms_within_4_Å": {"columns": "the atom (and its neighbours), its distance from the defect in Å, its initial-state shift in r²SCAN, and the change in that from the perfect film, in eV", "rows": ["Zn 41 (4 O) 2.41 0.08 0.05", "Zn 53 (4 O) 2.53 0.47 0.10", "In 28 (6 O) 2.72 0.05 0.07", "O 122 (InGaZn, was In2GaZn) 2.73 -0.31 -0.68", "O 92 (InZn3) 2.77 -0.22 -0.06", "Zn 44 (4 O) 2.89 -0.68 -0.14", "O 114 (In2Zn2) 2.89 0.53 -0.16", "O 91 (In3Zn) 2.94 0.26 -0.12", "O 78 (In2Zn2) 3.10 -0.15 0.07", "Zn 61 (4 O) 3.26 0.26 -0.04", "O 133 (In2Zn2) 3.29 0.61 0.07", "O 77 (InGaZn2) 3.45 0.17 0.03", "In 5 (4 O) 3.56 0.33 0.09", "Zn 51 (4 O) 3.56 0.30 0.23", "O 100 (InZn3, was InZn2) 3.70 0.27 0.03", "O 115 (In2Zn2) 3.79 -0.01 -0.03", "Ga 34 (5 O) 3.81 -0.15 -0.27", "O 96 (InGaZn) 3.81 -0.17 0.17", "O 119 (In4) 3.86 0.23 -0.42", "O 144 (In3Zn) 3.88 0.41 0.07", "O 155 (In3Zn, was In3) 3.92 0.05 0.19"]}, "initial-state_shifts_in_r²SCAN_of_the_cell's_89_O_other_than_a_hydroxyl's": {"mean_change_from_the_perfect_film_of_the_13_within_4_Å_eV": -0.07, "greatest_eV": {"here": 0.67, "at_the_same_sites_in_the_perfect_film": 0.75}, "number_over_+0.8_eV": {"here": 0, "at_the_same_sites_in_the_perfect_film": 0}}, "rough_addition_to_the_shifts_beside_the_defect_if_it_were_alone,_with_no_background_or_free_carriers,_as_a_point_charge_in_the_film's_calculated_static_permittivity_eV": -0.2, "mean_seconds_for_one_hole_on_16_vCPUs,_with_the_last_two_starting_from_r²SCAN's_orbitals": {"the start in PBEsol": 247, "r²SCAN": 446, "LAK": 650, "HSE06": 2960}, "run_times": ["r²SCAN ground state, with core levels and field gradients, in VASP, 2 runs (162 to 163 atoms): 469 to 599 s each on 16 vCPUs (AMD EPYC).", "single points with a core hole in r²SCAN, then LAK, then HSE06, in VASP, 2 runs (163 atoms): 4,110 to 4,499 s each on 16 vCPUs (AMD EPYC).", "LAK ground state, with core levels and field gradients, in VASP (163 atoms): 664 s on 16 vCPUs (AMD EPYC).", "HSE06 ground state, with core levels and field gradients, in VASP (163 atoms): 2,697 s on 16 vCPUs (AMD EPYC)."]}